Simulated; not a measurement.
{"step": "Co(acac)3* → Co(acac)2* + acac*", "covered_by": "H*, 9 in the cell, or 6.1 a nm²", "abbreviations": {"acac": "acetylacetonate, C5H7O2"}, "face": "CoSi₂(111)", "about": "Part of a network of reactions for the thermal atomic layer deposition of CoSi2 on itself. The slab was cut from the crystal at rev-vdW-DF2's lattice (a = 5.349 Å), and is 10.7 Å thick, with its lowest 50% of atoms held and Si outermost. In rev-vdW-DF2 it had the lowest surface energy of 18 endings of 9 low-index faces that aren't polar, each in its smallest cell, at chemical potentials midway between those of the film's equilibria with its two neighbouring solids. In rev-vdW-DF2's tests of this slab with Cl, CO and an adatom, a finer k-mesh than the energies' moved an energy of adsorption by up to 0.02 eV (1.6%), a wider cell (where the site was the same) by 0.01 eV (1.2%), and more held layers by 0.09 eV (7.5%), where the percentages are of those energies' mean size.", "method": "Plane-wave PAW DFT in our DFT code. rev-vdW-DF2 made the structures and vibrations, from starts that learned potentials proposed, and r²SCAN+rVV10, optB88-vdW and RPBE are single points on those structures. optB88-vdW is close kin to rev-vdW-DF2, so their agreement shows little. RPBE has no dispersion, so it binds large fragments too weakly, to the slab and to each other. A star marks what is adsorbed. Energies are electronic, with no zero-point energy unless they say so. PET-MAD ran with D3 dispersion. The slab is Co48Si96, with its lowest 72 atoms held, in a cell of 1.49 nm² by 32.5 Å, with a dipole correction. Its k-mesh is 2×2 shifted for structures and 3×3 shifted for energies, which are extrapolated from a Gaussian smearing of 0.2 eV. Each energy had a search for lower electronic states. rev-vdW-DF2's also tested for a magnet, and the other methods have spin only where it found one. In a bond or a structure the slab's atoms are marked (s) and the layer's (l), and z is from the slab's highest atom under the layer alone. Atoms count as bonded within 1.22 times the sum of their covalent radii plus 0.1 Å, and hollows of different stacking aren't told apart. Wavenumbers are with the slab held still, so by the reduced mass the stretch of a bond to one of its atoms is too low, by up to about half where that atom is much the lighter. The layer is held still too, so the stretch of a heavy atom's bond to one of its light atoms can be several times too low. The layer's copies are spectators, and whatever the equation names is added to them. Every structure has that same count, which stay whole on the slab but are arranged anew, and its energy is taken against the layer alone, as its own search arranged it, which needn't be the lowest way. What is added can squeeze the spectators into the rest of a small cell, which can cost more than on a wide face at this coverage. Only a metal atom that is added, bare or in a complex, may bond to spectators, and not if one of its ligands is their like. Any other bond to one counts as another species, and so as another step. Whether such a layer would form, or last at a process's temperature, isn't tested here. Each reactant and product is at its lowest found, in a cell of its own with the whole layer. But Co(acac)3* was sought by landing the free molecule, so a lower form may lie behind a barrier. A path may pass through such a form, and the values still count from the given one.", "the_layer_alone_in_rev-vdW-DF2": {"copies_by_their_bonds": {"H to 1 Co and 1 Si": 9}}, "search": "The learned potential PET-MAD began 64 scans, tried tops in 176 further arrangements of the spectators, and refined the lowest. DFT tried 2 of its lowest paths, and a lower one may exist. Moves between sites, of the spectators too, are taken to be faster than the step.", "known_errors": ["Against 15 barriers of small molecules on Ru, Rh, Ir and NiAl, derived from measurements (three are those of functionals that match molecular beams, one of them RPBE), the mean absolute error was 0.41 eV (46% of the mean size) in rev-vdW-DF2, 0.50 (55%) in r²SCAN+rVV10, 0.35 (39%) in optB88-vdW and 0.16 (18%) in RPBE. On average rev-vdW-DF2 put the 7 from the gas 0.56 eV (77%) too low, the 5 splittings on the surface 0.29 eV (31%) too low and the 3 recombinations 0.28 eV (22%) too high. In rev-vdW-DF2, 29 differences between them of over 0.2 eV (0.87 on average) were 58% off, and 86% had the right sign. So rev-vdW-DF2 missed our pass mark (0.2 eV and 25%, with differences under 50% off and 85% right in sign). RPBE met it. Trends between faces are barely tested. No measured case had a halogen, a precursor or a large ligand, or was on Mo or a silicide.", "In all 26 whole reactions that were checked against tabulated enthalpies (of metal halides, carbonyls and RuO₄), all four methods put the way from the gaseous precursor to the film too far uphill, by a mean 1.6 to 1.9 eV a molecule (47% to 57% of the mean size). Their spread doesn't show this error, and how it's shared among the steps is unknown.", "That check is of clean faces. Among spectators only two values were checked, water's binding among O on Ru and CO's barrier to burning among O on Rh (with 0.44 of a layer, against the measured 0.5), and the mean absolute error was 0.18 eV (20% of the mean size) in rev-vdW-DF2, 0.33 (37%) in r²SCAN+rVV10, 0.18 (21%) in optB88-vdW and 0.27 (30%) in RPBE. These are too few for a pass.", "A lower arrangement may exist. A fragment that is no step's reactant has seldom had such a start.", "Of 161 random states and tops on covered faces, a search twice as long from another seed found one lower by over 0.1 eV for 29 (18%), by 1.12 eV at most, and only a higher one for 25. It found one for 1 of the 2 that had none.", "In 14 random cases with no spin in the narrower cells, VASP's r²SCAN+rVV10 gave the saddles' heights over their two ends within 0.008 eV of this program's on average (1.0% of their mean size), and 0.04 eV at worst."], "outcome": "The top is a saddle that was converged on DFT's forces, with a negative curvature along its mode. DFT relaxations from its two sides gave the structures before and after it. Those could stop at 0.05 eV/Å, so either may be a shelf and no true minimum. It's the highest point of a path of several stages, not all of which DFT followed. The reactants are still whole on both sides of this saddle, so it only changes how they're bound. ", "top_above_the_reactants_eV": {"covered": {"r²SCAN+rVV10": 1.18, "optB88-vdW": 0.79, "RPBE": 0.24}, "clean": {"rev-vdW-DF2": 0.71, "r²SCAN+rVV10": 1.0, "optB88-vdW": 0.58, "RPBE": 0.05}}, "top_above_the_free_molecule_eV": {"covered": {"r²SCAN+rVV10": 0.18, "optB88-vdW": -0.11, "RPBE": 2.1, "signs": "differ"}, "clean": {"rev-vdW-DF2": -0.22, "r²SCAN+rVV10": -0.28, "optB88-vdW": -0.5, "RPBE": 1.59}}, "rise_of_the_top_from_the_clean_face_eV": {"r²SCAN+rVV10": 0.45, "optB88-vdW": 0.38, "RPBE": 0.51, "signs": "agree"}, "rates": {"about": "By transition-state theory, at kT/h over the highest in free energy of the top and the two sides, with no tunnelling, diffusion or count of equivalent paths. Where two fragments meet, a constant is per site, and is to be multiplied by both coverages. The adsorbate's atoms vibrate harmonically on a rigid slab, with imaginary modes and those under 50 cm⁻¹ raised to that, which understates the entropy of what is loosely bound. They leave out the layer's own vibrations and the entropy of its arrangements. The products apart have no energy here, so no rise to them is counted.", "°C": [200, 300, 400], "forward": {"rev-vdW-DF2_zero_point_change_to_the_top_eV": -0.01, "rev-vdW-DF2_prefactor_over_the_top_at_300_°C_per_s": "1.0e+14", "log10_rate_constant_per_s": {"rev-vdW-DF2": [4.4, 6.1, 7.4], "r²SCAN+rVV10": [1.5, 3.7, 5.3], "optB88-vdW": [5.6, 7.2, 8.2], "RPBE": [11.4, 11.9, 12.3], "range": [9.9, 8.2, 7.0], "range_without_RPBE": [4.1, 3.5, 2.9]}}, "from_the_gas": {"about": "Of an ideal gas that is trapped at every collision, and then either leaves or takes this step, on 15 sites a nm². It assumes a free way to where the path begins, which may be a ready hole in the layer, so the real chance may be orders of magnitude lower.", "collisions_per_site_and_s_at_10_Pa": [4300.0, 3900.0, 3600.0], "log10_chance_per_collision_if_the_way_in_is_free": {"rev-vdW-DF2": [-9.6, -9.2, -8.8], "r²SCAN+rVV10": [-9.4, -9.0, -8.7], "optB88-vdW": [-6.4, -6.4, -6.5], "RPBE": [-29.9, -25.9, -23.0], "range": [23.5, 19.5, 16.5], "range_without_RPBE": [3.2, 2.8, 2.3]}}}, "in_rev-vdW-DF2": {"apart": {"Co(acac)3*": "C to 1 Si; C to 1 Co; O to 1 Si"}, "along_the_path": {"before": {"eV_against_the_top_on_the_structures_mesh": -0.49, "parting_Co1–O43_Å": 1.89, "bonded": "it lies clear of the slab"}, "top": {"eV_against_the_top_on_the_structures_mesh": 0.0, "parting_Co1–O43_Å": 1.92, "bonded": "O to 1 Si"}, "after": {"eV_against_the_top_on_the_structures_mesh": -0.02, "parting_Co1–O43_Å": 1.93, "bonded": "O to 1 Si"}}, "at_the_top": {"bonds_to_the_slab_Å": {"O35–Si(s)": [2.17]}, "own_bonds_Å": {"C2–C6": 1.5, "Co1–O7": 1.91, "C6–O7": 1.28, "C6–C8": 1.41, "C8–C10": 1.39, "C10–C11": 1.51, "Co1–O15": 1.88, "C10–O15": 1.28, "C16–C20": 1.5, "Co1–O21": 1.87, "C20–O21": 1.28, "C20–C22": 1.4, "C22–C24": 1.4, "C24–C25": 1.51, "Co1–O29": 1.9, "C24–O29": 1.28, "C30–C34": 1.5, "Co1–O35": 2.06, "C34–O35": 1.34, "C34–C36": 1.38, "C36–C38": 1.42, "C38–C39": 1.5, "Co1–O43": 1.92, "C38–O43": 1.27}, "bader_charges_e": {"Co1": 1.41, "C2": -0.0, "C6": 0.76, "O7": -1.05, "C8": -0.05, "C10": 0.74, "C11": 0.02, "O15": -1.04, "C16": 0.01, "C20": 0.74, "O21": -1.06, "C22": -0.05, "C24": 0.75, "C25": 0.02, "O29": -1.06, "C30": 0.01, "C34": 0.64, "O35": -1.16, "C36": -0.04, "C38": 0.79, "C39": 0.01, "O43": -1.06}, "work_function_eV": {"the_layer_alone": 4.53, "with_it": 3.49}, "wavenumbers_cm-1": "51i 23 26 34 40 45 57 62 66 73 77 92 93 97 118 138 149 158 159 167 170 185 202 216 217 229 243 250 257 265 273 293 302 354 365 367 397 423 428 436 450 452 519 541 543 562 612 620 641 652 654 663 675 686 735 758 762 888 904 930 934 935 946 977 993 999 1002 1002 1007 1009 1010 1011 1014 1015 1018 1143 1179 1186 1237 1263 1267 1322 1334 1338 1339 1341 1345 1346 1396 1397 1401 1404 1406 1407 1415 1418 1420 1423 1424 1431 1447 1451 1483 1511 1515 1539 1542 1546 2928 2933 2935 2940 2948 2956 2991 2993 2995 3007 3013 3014 3033 3038 3040 3047 3051 3052 3081 3107 3119", "to_the_nearest_spectators_Å": ["H3–H(l) 2.23", "H17–H(l) 2.69", "H5–H(l) 2.73"], "structure_Å": "Co1 0.00 0.00 3.95; C2 0.24 4.05 2.98; H3 -0.82 4.19 2.72; H4 0.58 4.91 3.57; H5 0.80 4.01 2.03; C6 0.40 2.76 3.72; O7 0.07 1.70 3.09; C8 0.88 2.84 5.05; H9 1.17 3.82 5.42; C10 0.96 1.76 5.92; C11 1.48 1.93 7.32; H12 0.71 1.62 8.04; H13 2.35 1.28 7.47; H14 1.77 2.97 7.52; O15 0.61 0.56 5.64; C16 3.96 -1.06 3.36; H17 4.02 -0.71 2.32; H18 4.50 -2.01 3.46; H19 4.46 -0.30 3.99; C20 2.53 -1.18 3.79; O21 1.78 -0.22 3.41; C22 2.11 -2.27 4.56; H23 2.85 -3.03 4.81; C24 0.81 -2.45 5.06; C25 0.49 -3.68 5.87; H26 1.37 -4.03 6.43; H27 -0.34 -3.47 6.56; H28 0.18 -4.49 5.20; O29 -0.18 -1.65 4.87; C30 -1.60 -3.34 2.80; H31 -2.45 -3.85 2.31; H32 -1.59 -3.64 3.86; H33 -0.66 -3.67 2.33; C34 -1.72 -1.85 2.77; O35 -0.67 -1.13 2.36; C36 -2.85 -1.25 3.29; H37 -3.76 -1.84 3.37; C38 -2.84 0.02 3.93; C39 -4.12 0.74 4.20; H40 -4.10 1.22 5.19; H41 -4.99 0.08 4.11; H42 -4.23 1.54 3.44; O43 -1.78 0.56 4.39; Si(s) -0.65 -1.05 0.19; H(l) -1.36 5.28 0.86; H(l) 4.08 -2.98 0.88; H(l) 0.80 6.49 0.88"}}, "notes": ["On the clean face, the reactants are still whole on both sides of the saddle, so it only changes how they're bound. ", "In RPBE the reactant lies above the free molecule at this structure, so barriers and rates from that state mean little there."], "run_times": ["a search for a fragment's layers with the learned potential PET-MAD (179 atoms): 4,039 s on 16 vCPUs (Intel Xeon).", "anneals by molecular dynamics, and relaxations with a learned potential, and not DFT (153 atoms): 108 s on one shared H100.", "relaxations with a learned potential, and not DFT (153 atoms): 1 s on one shared H100.", "rev-vdW-DF2 relaxation of a slab in our DFT code, 4 runs (153 atoms): 73 to 354 s each on 16 vCPUs (AMD EPYC, Intel Xeon).", "rev-vdW-DF2 single point on a slab in our DFT code, with a search for lower electronic states, 3 runs (153 atoms): 175 to 980 s each on 16 vCPUs (AMD EPYC, Intel Xeon).", "a search for a fragment's poses with the learned potential PET-MAD (187 atoms): 3,023 s on 16 vCPUs (AMD EPYC).", "a search for a step's saddles with the learned potential PET-MAD, 4 runs (187 to 196 atoms): 8,340 to 12,863 s each on 16 vCPUs (AMD EPYC, Intel Xeon).", "a search for a fragment's poses among spectators with the learned potential PET-MAD (196 atoms): 1,065 s on 16 vCPUs (Intel Xeon).", "rev-vdW-DF2 search for a saddle and its ends in our DFT code, with the learned potential PET-MAD choosing the steps, 3 runs (196 atoms): 1,745 to 4,084 s each on 16 vCPUs (AMD EPYC, Intel Xeon).", "r²SCAN+rVV10 single point on a slab in our DFT code, with a search for lower electronic states, 2 runs (153 to 196 atoms): 431 to 1,346 s each on 16 vCPUs (Intel Xeon).", "optB88-vdW single point on a slab in our DFT code, with a search for lower electronic states, 2 runs (153 to 196 atoms): 92 to 174 s each on 16 vCPUs (AMD EPYC, Intel Xeon).", "RPBE single point on a slab in our DFT code, with a search for lower electronic states, 2 runs (153 to 196 atoms): 82 to 342 s each on 16 vCPUs (AMD EPYC, Intel Xeon).", "a run of our DFT code that needed more memory (196 atoms): 657 s on 16 vCPUs (Intel Xeon).", "rev-vdW-DF2 single point on a slab in our DFT code, with a search for lower electronic states (196 atoms): 662 s on 32 vCPUs (AMD EPYC).", "rev-vdW-DF2 force constants of an adsorbate by finite differences in our DFT code, 8 runs (196 atoms): 1,644 to 4,426 s each on 16 vCPUs (Intel Xeon)."]}